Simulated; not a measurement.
{"material": "amorphous SiO₂/largely crystalline HfO₂ with an oxide layer of 75% Al and 25% Y", "family": "dipole layers between amorphous silica and largely crystalline hafnia", "design": {"dopant": "Al", "codopant": "Y", "share": 25}, "added_cations_1e14_per_cm2": {"Al": 5.44, "Y": 1.81}, "method": "Learned potentials made this structure. NEP89 quenched the two films, and PET-MAD relaxed them, and then, with every mass set to 25 u, melted the middle of the stack at 5000 K, held it at 3200 K for 4.5 ps, cooled it to 1400 K in 9 ps and then to 100 K, and relaxed it. r²SCAN at 500 eV (PAW, Γ point, dipole correction) then relaxed it for up to 12 steps, towards 0.12 eV/Å. Atoms tagged 0 stayed where the potentials put them, and those tagged 2 moved as one body. The undoped stacks' and crystalline oxides' values were calculated beforehand in the DFT code, with the same PAW files. A threshold shift is the vacuum step of a blank, which is the same stack with a layer of HfO₂, less this stack's.", "check_against_measurements": "This method missed its check: for six elements, differences between mean shifts were 0.32 V off, where 0.25 was allowed and predicting no change gives 0.44. That supports a large change's direction, and not its size. The other quantities are unchecked. Measured with Al alone, in other stacks: +40 mV for each 10¹⁴/cm² (Suarez-Segovia et al., IEEE Electron Device Letters), and +0.12 V for 0.56 nm of its oxide (Zheng et al., IEEE Transactions on Electron Devices, 2022). Measured with Y alone, in other stacks: −0.14 V for 0.1 nm of its oxide, and −0.22 V for 0.7 nm (Zheng et al., IEEE Transactions on Electron Devices, 2022).", "limits": "There is no silicon channel, gate metal or fixed charge, and the layer was put at the interface by hand. The potentials have no explicit long-range electrostatics. PET-MAD's energies favour large dipoles more than r²SCAN's do, so it probably exaggerates differences between layers. The slab's free faces can set its gap. The melt's height is fixed by an assumed volume for each oxide, which the added thickness mostly repeats.", "note": "This is one small glass. Its step scatters from glass to glass by 0.6 to 1.2 V, depending on the layer, so only the mean of many is a prediction. A state's shares are as the DFT code divides it among the atoms, and another division would give other shares.", "zero_of_the_shifts": "The blank only adds HfO₂ to HfO₂, which should shift nothing, yet its vacuum step lies 0.26 ± 0.05 V from that of the stack with no layer, for an unknown cause. So the zero of these shifts is unsure by about that much, and those from the blank were mostly more negative than the measured ones. This layer's mean shift is negative from the blank and positive from the stack with no layer, so the calculation doesn't show which way it moves a threshold.", "threshold_shift_of_all_cells_V": {"mean": -0.074, "standard_error": 0.081, "cells": 128, "mean_from_the_stack_with_no_layer": 0.19}, "r2SCAN": {"vacuum_step_hafnia_less_silica_eV": -2.407, "slab_gap_eV": 3.802, "highest_filled_state_shares": {"Si": 0.0, "O": 0.95, "Hf": 0.05, "Al": 0.0, "Y": 0.0}, "lowest_empty_state_shares": {"Si": 0.0, "O": 0.38, "Hf": 0.62, "Al": 0.0, "Y": 0.0}, "threshold_shift_V": 0.265, "largest_force_left_eV_per_angstrom": 0.084, "dopants": {"Al": {"effective_coordination_number": 4.56, "oxygen_bond_angstrom": 1.827, "share_of_its_oxygens_on_Si": 0.58, "share_of_its_oxygens_on_Hf": 0.54}, "Y": {"effective_coordination_number": 5.51, "oxygen_bond_angstrom": 2.295, "share_of_its_oxygens_on_Si": 0.45, "share_of_its_oxygens_on_Hf": 0.55}}, "Si_O_Si_bridges": 39, "oxygens_on_one_Si": 19, "O_O_bonds": 0}, "structure_from_the_learned_potentials": {"cell_angstrom": [10.5, 10.5, 29.0], "elements": "Si Si O O O Si O Si Si O O Si O O Si O O O O O O Si O O Si Si Si Si O O O Si O O O O Si O Si O O O O O Si O O O Si O O Si O Si O O Si O O O Si O Si O O O O O Si O Si O Hf O Hf O O O O O O O O O Hf Hf Hf Hf O O O O O O O Hf Hf Hf O O O O O Hf Hf O O O O Hf O Hf O O O Hf O Hf Hf O Hf O O Hf O O O O Hf Hf Hf O Hf O O O O O Hf O Hf O O O Al Al O O O O O Al O Al Y Y O O O O Al O O Al", "tags": "11010011101110000100101101000010011000100000001101111100010111110011101111111111112121212122211211222122222122221212212212121221212111212111122211111111111111111111", "positions_angstrom": [[7.691, 1.394, 16.439], [5.642, 7.482, 9.79], [6.332, 1.3, 5.453], [0.93, 3.443, 11.79], [5.314, 8.679, 8.661], [4.929, 1.329, 6.307], [4.182, 1.822, 12.35], [7.823, 3.881, 10.817], [1.07, 9.712, 11.942], [9.841, 3.925, 7.18], [1.456, 7.474, 14.496], [4.519, 9.575, 15.029], [8.471, 5.058, 11.745], [1.359, 10.039, 5.7], [8.41, 9.022, 7.647], [3.289, 8.158, 5.88], [5.456, 6.79, 6.676], [5.68, 5.66, 16.372], [3.045, 9.826, 7.893], [9.927, 9.384, 7.218], [4.396, 6.504, 10.234], [8.284, 3.799, 7.642], [2.88, 2.499, 10.235], [2.042, 0.463, 11.653], [10.483, 0.13, 6.345], [7.438, 9.4, 14.776], [7.74, 1.018, 6.228], [6.879, 6.454, 7.371], [4.402, 2.863, 6.387], [0.426, 1.409, 7.215], [8.806, 7.844, 11.467], [3.821, 6.833, 6.659], [3.861, 0.31, 5.617], [4.142, 4.305, 18.126], [7.027, 1.92, 13.089], [8.003, 7.577, 7.042], [0.567, 2.962, 7.606], [3.082, 6.84, 8.138], [1.603, 3.502, 10.325], [7.867, 2.301, 7.214], [8.279, 9.181, 9.239], [9.19, 0.723, 5.474], [6.716, 6.516, 8.99], [3.444, 5.372, 6.033], [4.472, 10.071, 8.666], [1.948, 3.514, 7.032], [4.824, 9.964, 16.63], [4.204, 0.15, 10.174], [2.856, 9.693, 6.263], [9.69, 6.666, 14.556], [8.658, 2.519, 11.132], [3.337, 5.732, 9.301], [6.002, 8.143, 11.216], [8.401, 1.524, 12.356], [8.104, 3.951, 9.234], [0.556, 2.949, 9.225], [3.469, 4.04, 6.982], [1.949, 8.327, 12.01], [7.447, 10.14, 7.009], [0.54, 4.013, 17.129], [2.593, 7.99, 13.463], [0.026, 9.634, 10.707], [0.522, 2.992, 13.272], [6.255, 3.754, 11.219], [3.98, 4.497, 8.488], [5.157, 0.792, 7.841], [2.083, 5.06, 10.09], [8.334, 0.015, 11.711], [3.354, 1.201, 11.082], [7.414, 4.981, 6.946], [8.926, 9.295, 10.764], [7.828, 0.454, 15.105], [7.872, 0.538, 19.601], [9.436, 2.161, 19.547], [7.955, 5.745, 19.503], [4.673, 3.732, 13.889], [9.441, 7.406, 19.871], [2.21, 2.374, 19.807], [9.63, 10.046, 19.333], [6.278, 2.221, 16.564], [0.265, 6.839, 17.38], [4.492, 0.822, 14.751], [2.459, 9.303, 23.538], [4.585, 7.831, 15.447], [2.457, 2.619, 22.013], [8.412, 6.609, 12.94], [5.956, 7.868, 22.018], [0.743, 5.604, 15.645], [4.207, 6.464, 21.532], [4.641, 7.456, 18.605], [9.459, 9.299, 23.543], [7.707, 8.986, 21.726], [2.456, 1.243, 23.485], [1.144, 1.387, 17.549], [7.358, 8.605, 16.175], [4.209, 10.454, 23.11], [2.387, 3.203, 17.887], [4.361, 0.362, 19.65], [2.458, 6.493, 23.488], [0.708, 8.986, 21.722], [0.71, 6.466, 21.531], [9.781, 4.833, 19.401], [0.707, 3.736, 21.72], [5.957, 2.62, 22.013], [7.708, 10.452, 23.111], [2.455, 4.051, 23.539], [7.706, 6.466, 21.532], [2.103, 4.952, 19.089], [4.206, 1.215, 21.529], [7.708, 5.203, 23.111], [0.71, 1.214, 21.527], [9.458, 2.619, 22.012], [7.659, 0.35, 17.668], [5.959, 4.048, 23.542], [6.119, 9.957, 19.784], [4.207, 5.203, 23.113], [7.709, 1.215, 21.528], [5.799, 7.535, 17.05], [0.708, 5.202, 23.11], [9.458, 6.49, 23.485], [0.696, 6.349, 19.339], [4.208, 3.737, 21.724], [2.525, 10.148, 19.579], [9.458, 7.869, 22.017], [7.824, 4.109, 18.125], [4.211, 8.989, 21.721], [9.458, 1.239, 23.481], [8.531, 8.706, 13.862], [2.459, 7.869, 22.015], [3.913, 5.909, 19.486], [0.708, 10.454, 23.109], [6.181, 2.215, 19.889], [5.915, 3.474, 18.363], [4.311, 1.691, 18.198], [5.957, 9.297, 23.547], [2.39, 7.337, 19.964], [9.458, 4.049, 23.54], [7.506, 7.081, 18.165], [4.517, 5.636, 14.805], [5.965, 5.128, 19.697], [0.88, 0.753, 19.423], [5.959, 1.237, 23.48], [7.708, 3.737, 21.723], [5.955, 6.488, 23.488], [10.306, 8.449, 14.492], [4.632, 1.315, 16.481], [9.07, 2.238, 16.584], [2.718, 5.354, 15.535], [0.417, 9.804, 13.437], [9.752, 1.884, 13.352], [1.726, 2.116, 13.99], [9.525, 3.433, 18.147], [5.937, 9.285, 13.983], [5.519, 7.794, 12.835], [0.229, 0.98, 15.501], [9.183, 8.486, 17.704], [3.333, 2.549, 16.072], [6.488, 6.514, 13.532], [0.229, 4.232, 14.243], [3.896, 7.008, 13.163], [3.516, 2.274, 14.249], [3.225, 9.38, 14.033], [10.238, 9.429, 15.989], [5.649, 2.869, 12.579]]}, "structure_after_r2SCAN": {"cell_angstrom": [10.5, 10.5, 29.0], "elements": "Si Si O O O Si O Si Si O O Si O O Si O O O O O O Si O O Si Si Si Si O O O Si O O O O Si O Si O O O O O Si O O O Si O O Si O Si O O Si O O O Si O Si O O O O O Si O Si O Hf O Hf O O O O O O O O O Hf Hf Hf Hf O O O O O O O Hf Hf Hf O O O O O Hf Hf O O O O Hf O Hf O O O Hf O Hf Hf O Hf O O Hf O O O O Hf Hf Hf O Hf O O O O O Hf O Hf O O O Al Al O O O O O Al O Al Y Y O O O O Al O O Al", "tags": "11010011101110000100101101000010011000100000001101111100010111110011101111111111112121212122211211222122222122221212212212121221212111212111122211111111111111111111", "positions_angstrom": [[7.89, 1.071, 16.17], [5.646, 7.479, 9.761], [6.332, 1.3, 5.453], [1.019, 3.305, 11.769], [5.314, 8.679, 8.661], [4.929, 1.329, 6.307], [4.2, 1.604, 12.286], [7.872, 3.579, 10.768], [1.178, 9.457, 11.812], [9.841, 3.925, 7.18], [1.558, 7.028, 14.172], [4.679, 9.186, 14.957], [8.617, 4.61, 11.79], [1.359, 10.039, 5.7], [8.41, 9.022, 7.647], [3.289, 8.158, 5.88], [5.456, 6.79, 6.676], [5.934, 5.231, 16.111], [3.045, 9.826, 7.893], [9.927, 9.384, 7.218], [4.406, 6.499, 10.226], [8.284, 3.799, 7.642], [2.906, 2.416, 10.187], [2.004, 0.313, 11.515], [10.483, 0.13, 6.345], [7.628, 9.019, 14.648], [7.74, 1.018, 6.228], [6.879, 6.454, 7.371], [4.402, 2.863, 6.387], [0.426, 1.409, 7.215], [8.831, 7.492, 11.311], [3.821, 6.833, 6.659], [3.861, 0.31, 5.617], [4.403, 3.804, 17.828], [7.136, 1.658, 13.007], [8.003, 7.577, 7.042], [0.567, 2.962, 7.606], [3.082, 6.84, 8.138], [1.649, 3.446, 10.296], [7.867, 2.301, 7.214], [8.279, 9.181, 9.239], [9.19, 0.723, 5.474], [6.716, 6.516, 8.99], [3.444, 5.372, 6.033], [4.472, 10.071, 8.666], [1.948, 3.514, 7.032], [4.956, 9.636, 16.538], [4.236, 0.07, 10.174], [2.856, 9.693, 6.263], [9.806, 6.276, 14.49], [8.621, 2.136, 10.916], [3.34, 5.731, 9.301], [6.076, 8.102, 11.175], [8.471, 1.213, 12.228], [8.104, 3.951, 9.234], [0.556, 2.949, 9.225], [3.469, 4.04, 6.982], [2.195, 8.166, 11.831], [7.447, 10.14, 7.009], [0.825, 3.497, 16.993], [2.743, 7.678, 13.283], [0.078, 9.298, 10.647], [0.609, 2.65, 13.168], [6.305, 3.497, 11.166], [3.98, 4.497, 8.488], [5.157, 0.792, 7.841], [2.116, 5.016, 10.112], [8.4, -0.332, 11.736], [3.323, 1.091, 11.015], [7.414, 4.981, 6.946], [8.967, 9.004, 10.725], [8.066, 0.07, 14.89], [8.119, -0.063, 19.311], [9.724, 1.523, 19.348], [8.227, 5.104, 19.248], [4.81, 3.395, 13.815], [9.72, 6.73, 19.648], [2.485, 1.672, 19.598], [9.867, 9.422, 18.996], [6.467, 1.887, 16.243], [0.568, 6.284, 17.206], [4.658, 0.421, 14.558], [2.738, 8.538, 23.29], [4.8, 7.458, 15.367], [2.735, 1.854, 21.764], [8.547, 6.248, 12.831], [6.235, 7.102, 21.77], [0.943, 5.18, 15.458], [4.486, 5.699, 21.284], [5.003, 6.905, 18.474], [9.737, 8.534, 23.295], [7.985, 8.221, 21.477], [2.735, 0.477, 23.237], [1.366, 0.848, 17.327], [7.569, 8.251, 16.067], [4.488, 9.688, 22.862], [2.618, 2.646, 17.725], [4.652, -0.259, 19.287], [2.736, 5.728, 23.24], [0.986, 8.221, 21.474], [0.989, 5.7, 21.283], [10.037, 4.178, 19.2], [0.986, 2.971, 21.472], [6.236, 1.854, 21.764], [7.987, 9.687, 22.863], [2.733, 3.286, 23.291], [7.984, 5.701, 21.284], [2.406, 4.266, 19.039], [4.485, 0.45, 21.28], [7.986, 4.437, 22.863], [0.988, 0.449, 21.279], [9.736, 1.853, 21.764], [7.762, 0.096, 17.434], [6.237, 3.282, 23.294], [6.401, 9.311, 19.446], [4.485, 4.438, 22.865], [7.987, 0.449, 21.28], [6.103, 7.024, 16.881], [0.987, 4.437, 22.862], [9.736, 5.724, 23.237], [0.978, 5.655, 19.126], [4.486, 2.972, 21.476], [2.828, 9.507, 19.208], [9.736, 7.103, 21.768], [8.067, 3.455, 17.953], [4.489, 8.224, 21.473], [9.736, 0.473, 23.233], [8.7, 8.304, 13.728], [2.737, 7.104, 21.767], [4.207, 5.314, 19.235], [0.987, 9.688, 22.86], [6.44, 1.55, 19.673], [6.136, 2.886, 18.188], [4.581, 1.265, 17.998], [6.235, 8.532, 23.298], [2.663, 6.69, 19.712], [9.737, 3.284, 23.292], [7.827, 6.42, 17.868], [4.703, 5.299, 14.604], [6.225, 4.51, 19.49], [1.163, 0.088, 19.152], [6.237, 0.472, 23.232], [7.987, 2.972, 21.474], [6.233, 5.723, 23.239], [10.468, 8.025, 14.321], [4.842, 0.947, 16.255], [9.325, 1.81, 16.335], [2.905, 5.007, 15.326], [0.565, 9.454, 13.329], [9.867, 1.545, 13.137], [1.831, 1.773, 13.852], [9.798, 2.82, 17.937], [6.109, 8.922, 13.916], [5.673, 7.522, 12.728], [0.43, 0.492, 15.293], [9.492, 7.836, 17.467], [3.483, 2.103, 15.899], [6.618, 6.194, 13.356], [0.262, 3.806, 14.208], [4.059, 6.722, 13.021], [3.634, 1.899, 14.103], [3.316, 8.988, 14.058], [10.47, 8.942, 15.837], [5.742, 2.57, 12.503]]}, "run_times": ["melt and quench of 2 cells with the learned potential PET-MAD, 64 runs (164 atoms): 2,008 to 5,995 s each on 4 vCPUs (AMD EPYC, Intel Xeon).", "r²SCAN relaxation, 128 runs (164 atoms): 88 to 833 s each on 16 vCPUs (AMD EPYC, Intel Xeon).", "HSE06 single point, 4 runs (164 atoms): 411 to 614 s each on 16 vCPUs (AMD EPYC)."]}